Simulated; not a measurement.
{"formula": "Rb7NaSi8", "space_group": "Pa-3", "property": "relaxed structure and formation energy", "method": {"name": "r²SCAN", "program": "dft", "known_error": "On alloys and other crystals with few anions or none in our tests, it missed measured formation enthalpies by 0.05 eV per atom and volumes by 1.5% on average. Its competing phases and elements may have used any of our builds. Put on one zero, their energies agreed within 0.13 meV per atom in nine of ten, but about one magnetic run in fifty ended in another state."}, "notes": ["A learned potential took the relaxation's first steps, and DFT finished it. No distortion of lower symmetry was looked for, except any that an order of spins or orbitals brings, so the crystal may be unstable against one.", "The hull is built from a list of measured and predicted phases of these elements, in the same method. Most of those were relaxed by a learned potential and then loosely by DFT, which in a few left the potential's cell as it was.", "A label such as Rb1 counts that element's sites, in the structure's order.", "The formation energy is relative to bcc Rb, bcc Na and diamond Si.", "Our list of phases has no other structure of this formula, so none was compared.", "The gap in r²SCAN is typically 20 to 30% too narrow, by our tests."], "structure": {"cell": {"a": 13.074}, "sites": [["Rb", "4a", 0, 0, 0], ["Rb", "24d", 0.042, 0.2254, 0.3132], ["Na", "4b", 0.5, 0.5, 0.5], ["Si", "8c", 0.3017, 0.3017, 0.3017], ["Si", "24d", 0.0616, 0.7013, 0.9231]], "relaxed_in": "r²SCAN", "before_relaxation": {"source": "a calculated one from the Materials Project", "space_group": "Pa-3", "cell": {"a": 13.068}, "sites": [["Rb", "4a", 0, 0, 0], ["Rb", "24d", 0.0425, 0.2259, 0.3141], ["Na", "4b", 0.5, 0.5, 0.5], ["Si", "8c", 0.3015, 0.3015, 0.3015], ["Si", "24d", 0.0617, 0.7016, 0.9224]]}}, "values": {"formation_energy_eV_per_atom": -0.133, "energy_above_hull_meV_per_atom": 0, "cohesive_energy_eV_per_atom": 2.86, "band_gap_eV": 2.07, "gap_is_direct": false, "least_direct_gap_eV": 2.1, "density_g_per_cm3": 2.51, "volume_Å3_per_atom": 34.91, "magnetic_order": "none", "dimensions_of_bonding": 3, "is_polar": false, "nearest_neighbours_Å": {"Si–Si": 2.39, "Na–Si": 2.93, "Rb–Si": 3.51}, "neighbours": {"Rb1": "6 Si at 4.11 Å and 6 Rb at 4.38 Å", "Rb2": "6 Si at 3.51 to 3.78 Å, 1 Na at 3.87 Å and 5 Rb (2 at 3.87, 1 at 4.38 and 2 at 4.43 Å)", "Na": "6 Si at 2.93 Å and 6 Rb at 3.87 Å", "Si1": "3 Si at 2.39 Å and 6 Rb (3 at 3.54 and 3 at 3.62 Å)", "Si2": "3 Si (1 at 2.39 and 2 at 2.45 Å), 1 Na at 2.93 Å and 5 Rb at 3.51 to 4.11 Å [1 more Rb at 4.54 Å]"}, "lowest_mixture_of_other_formulas": [{"formula": "RbSi", "space_group": "P-43n", "share_of_atoms": 0.5, "formation_energy_eV_per_atom": -0.127, "structure_is_from": "the Materials Project"}, {"formula": "Rb3NaSi4", "space_group": "P2_1/c", "share_of_atoms": 0.5, "formation_energy_eV_per_atom": -0.124, "structure_is_by_analogy": true}], "energy_above_that_mixture_meV_per_atom": -7}, "notes_on_the_results": {"notes": ["The relaxed crystal is itself among the listed phases, one from the Materials Project, and the Materials Project or the COD lists a sample in its space group.", "No moments survive from a start with parallel spins.", "The band gap is indirect, from a point near k = (0.33, 0, 0) to R. The least direct gap lies at a point near k = (0.33, 0.33, 0.33). Here k is in the reciprocal axes of the conventional cell."]}, "run_times": {"relaxation_and_ground_state": ["The learned potential PET-MAD, first guess at the structure, which DFT may not use (64 atoms): 12 s on 4 vCPUs (AMD EPYC).", "r²SCAN single point, 2 runs (64 atoms): 15 s (3×3×3 k-mesh) and 17 s (4 k-points, spin-polarised) on 16 vCPUs (AMD EPYC).", "r²SCAN relaxation (64 atoms, 4 k-points, 5 steps): 20 s on 16 vCPUs (AMD EPYC).", "r²SCAN single point with band energies, 2 runs (64 atoms, 4 k-points): 13 s (bands at 8 k-points) and 38 s (bands at 22 k-points) on 16 vCPUs (AMD EPYC).", "Together these used 28 vCPU-minutes."]}}